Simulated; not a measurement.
{"formula": "EuAg", "space_group": "Pnma", "property": "Mössbauer parameters", "of": {"nucleus": "151Eu"}, "method": {"name": "r²SCAN", "program": "dft", "known_error": "In our tests its isomer shifts missed 26 measured ones by 1.3 mm/s on average, of a range of 14."}, "notes": ["The parameters are for atoms at rest. Velocities are for the γ ray of 21.54 keV. The coupling is eQVzz, for the ground level's tabulated quadrupole moment Q of +903 mb (Stone, IAEA, INDC(NDS)-0833, 2021).", "The isomer shift is against EuF₃, from the density at the nucleus by a straight line that is fitted to the measured shifts of 26 sites. It spreads the shifts of Eu(II) about half as widely again as they are measured. For Eu(III) it has held only in oxides and a fluoride. Beside Cl and Br, r²SCAN left that ion partly divalent, and its shift 4 mm/s too low. We haven't compared this nucleus's calculated couplings with measured ones.", "Spin–orbit coupling is left out, which can move the gradients at and beside Eu. In our tests it moved some heavy elements' by next to nothing, and Bi's in Bi₂Se₃ by over half.", "The gradients are those of the magnetic state, whose order, uneven filling of the orbitals or slight distortion can give a site a gradient or an asymmetry that the structure's symmetry forbids.", "In a metal, Eu that is really trivalent or of intermediate valence can come out too nearly divalent, with a shift that is several mm/s too low.", "The remaining notes are on the crystal's structure and ground state.", "r²SCAN puts Eu's filled 4f levels too high, which narrows the gap of a compound of divalent Eu or closes it, and its volume can be 5% too small.", "r²SCAN can choose the wrong magnetic order in a metal."], "structure": {"cell": {"a": 7.97, "b": 4.714, "c": 6.145}, "sites": [["Eu", "4c", 0.1792, 0.25, 0.1317], ["Ag", "4c", 0.0359, 0.25, 0.6267]], "relaxed_in": "r²SCAN", "starting_structure": "a measured one from the Crystallography Open Database"}, "values": {"sites": {"Eu": {"isomer_shift_mm_per_s": -7.3, "quadrupole_coupling_mm_per_s": 7.15, "Vzz_1e21_V_per_m2": 5.69, "asymmetry": 0.62, "Vzz_axis": "at 55° to its shortest bond (to Ag)"}}}, "ground_state": {"method": "r²SCAN", "program": "dft", "energy_above_hull_meV_per_atom": 0, "magnetic_order": "ferromagnetic"}, "notes_on_the_results": {"notes": ["No hyperfine field is given, since in our tests at Eu and Gd its contact part was 3 to 8 times the whole measured field."]}, "run_times": {"this_property": ["r²SCAN single point with electric field gradients, 2 runs (8 atoms, spin-polarised): 69 s (840 k-points) and 1.9 min (1,760 k-points) on 16 vCPUs (AMD EPYC)."]}}